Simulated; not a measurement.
{"material": "amorphous Hf₀.₅Y₀.₅O₁.₀₇N₀.₄₆ on GaN", "family": "amorphous insulators on GaN and silicon carbide", "design": {"channel": "GaN", "host": "Y", "guest": "Hf", "share": 0.5, "nitrogen": 0.3}, "what": "one cell of amorphous Hf₀.₅Y₀.₅O₁.₀₇N₀.₄₆", "formula": "Hf20Y20N18O43", "method": "Quenched from the melt with the learned potential PET-MAD, which also gave the vibrations, and relaxed with its cell in r²SCAN (our DFT code). The gap with vibrations is from one snapshot, so its difference from the gap at rest is noisy. A gap is at Γ. It passes over one filled level for every 20 anions, and up to as many empty ones that are spread over fewer than ten atoms. The optical permittivity is from r²SCAN in VASP.", "check_against_measurements": {"summary": "Barriers for holes were compared with 18 photoemission values from three groups, mostly of simple oxides on GaN. A change of insulator within one group's values was 0.63 eV off, against 1.03 eV for predicting no change, but among the metal oxides alone it was hardly better than predicting no change. Barriers for electrons failed the same check (1.6 eV off, no better than no change), and oxynitrides, the interface's own dipole and the other properties are unchecked.", "properties": {"barrier for holes": {"bar": "missed, with an error in a change of 0.63 eV, where 0.5 was allowed and predicting no change gives 1.03", "least_change_taken_as_resolved": "0.65 eV"}}, "failed": {"barrier for electrons": "an error in a change of 1.63 eV, against a bar of 0.50 and 1.60 for predicting no change"}}, "known_limit": "Against 12 measured cases on GaN and SiC, ten of this method's conduction edges were within about 0.8 eV, as often high as low. MgO's was about 3 eV too low, and that of an oxide of Al and Ti 1.5 eV too high. So a change in the barrier for electrons between insulators was no better than predicting none.", "caveats": ["By our own rule, a cell is partly crystallised if its cations' strongest Bragg peak is over half a perfect crystal's. Glassy ones have 0.15 to 0.4 of it, and some lie between.", "The hybrid's gaps of these glasses can miss those of real films by about 2 eV either way. Silica's is 9.9 eV against a measured 8.9 (Afanas'ev and Stesmans, 2000), and MgO's barriers on GaN are 2.3 eV for holes and 0.1 for electrons, against a measured 1.2 and 2.8 (Supardan and colleagues, 2019)."], "quench_ps": 13.8, "partly_crystallised": false, "density_g_cm3": 7.085, "optical_permittivity_zz": 4.782, "gap_ev": {"r2scan": 3.354, "hse06": 4.085, "dielectric_dependent_pbe0": 4.506, "dielectric_dependent_pbe0_with_vibrations": 4.378}, "cations": {"Hf": {"anions_around": 5.65, "median_bond_angstrom": 2.104}, "Y": {"anions_around": 6.15, "median_bond_angstrom": 2.304}}, "largest_force_left_ev_angstrom": 0.043, "structure_from_learned_potential": {"lattice_angstrom": [[11.319, 0.0, 0.0], [0.0, 11.319, 0.0], [0.0, 0.0, 11.319]], "sites_fractional": [["O", 0.4262, 0.7989, 0.2632], ["Hf", 0.2723, 0.051, 0.7172], ["Hf", 0.4503, 0.1799, 0.9313], ["O", 0.9333, 0.4655, 0.7137], ["Hf", 0.7276, 0.9952, 0.4574], ["N", 0.1969, 0.4462, 0.7071], ["O", 0.0611, 0.9154, 0.5136], ["Hf", 0.6099, 0.0751, 0.212], ["O", 0.1295, 0.5335, 0.3892], ["O", 0.0664, 0.7078, 0.1934], ["Y", 0.9142, 0.8249, 0.1697], ["N", 0.6007, 0.5478, 0.6166], ["O", 0.8751, 0.5977, 0.4837], ["O", 0.2289, 0.9006, 0.0367], ["Y", 0.2409, 0.8139, 0.2245], ["Hf", 0.124, 0.5942, 0.0574], ["O", 0.5552, 0.6536, 0.0731], ["O", 0.4673, 0.544, 0.8477], ["Hf", 0.1984, 0.8208, 0.5926], ["O", 0.0689, 0.3262, 0.5336], ["N", 0.4272, 0.4241, 0.1713], ["Hf", 0.0881, 0.8654, 0.8958], ["N", 0.2804, 0.2158, 0.0279], ["Y", 0.9824, 0.2825, 0.7391], ["N", 0.7437, 0.154, 0.3302], ["O", 0.3957, 0.5719, 0.4053], ["O", 0.1368, 0.6958, 0.9], ["O", 0.089, 0.6936, 0.6612], ["O", 0.9858, 0.9596, 0.0163], ["O", 0.0468, 0.96, 0.247], ["Y", 0.7484, 0.5967, 0.0365], ["Y", 0.931, 0.9286, 0.6448], ["Y", 0.2723, 0.6032, 0.7737], ["N", 0.9484, 0.5703, 0.0083], ["O", 0.9998, 0.2016, 0.1555], ["O", 0.7995, 0.6688, 0.2188], ["O", 0.0017, 0.1404, 0.3855], ["Y", 0.6139, 0.7814, 0.2157], ["O", 0.5958, 0.0516, 0.5934], ["Hf", 0.4144, 0.5455, 0.045], ["Y", 0.6146, 0.3598, 0.2122], ["O", 0.3904, 0.3153, 0.8363], ["N", 0.6027, 0.2134, 0.8353], ["N", 0.4062, 0.0234, 0.8469], ["Y", 0.4207, 0.8815, 0.992], ["Hf", 0.519, 0.9292, 0.718], ["N", 0.3751, 0.9429, 0.6064], ["Y", 0.9467, 0.5726, 0.3037], ["Y", 0.44, 0.1136, 0.4743], ["Hf", 0.2176, 0.3271, 0.8885], ["O", 0.2522, 0.4968, 0.954], ["Y", 0.0842, 0.3082, 0.3315], ["Y", 0.0528, 0.5244, 0.5728], ["O", 0.3282, 0.7002, 0.6139], ["Hf", 0.7206, 0.6776, 0.5241], ["O", 0.7947, 0.8427, 0.5335], ["O", 0.7994, 0.9285, 0.2928], ["Y", 0.9378, 0.6279, 0.8189], ["Y", 0.4382, 0.7777, 0.4573], ["O", 0.4987, 0.198, 0.3086], ["N", 0.9226, 0.8377, 0.8256], ["N", 0.8358, 0.0896, 0.5728], ["N", 0.7475, 0.3961, 0.0699], ["Y", 0.7257, 0.2225, 0.9806], ["Hf", 0.8908, 0.0895, 0.2457], ["O", 0.2447, 0.1258, 0.5259], ["O", 0.7358, 0.6316, 0.839], ["Hf", 0.5801, 0.6555, 0.7666], ["O", 0.8527, 0.1474, 0.8352], ["Hf", 0.7185, 0.1378, 0.708], ["Hf", 0.1421, 0.028, 0.3954], ["Y", 0.9477, 0.377, 0.0777], ["Hf", 0.3607, 0.2403, 0.1962], ["Hf", 0.2405, 0.3066, 0.605], ["Hf", 0.5115, 0.4619, 0.4836], ["N", 0.2919, 0.6341, 0.1429], ["N", 0.5439, 0.1974, 0.0895], ["N", 0.1488, 0.9293, 0.7423], ["O", 0.7125, 0.2991, 0.6332], ["Hf", 0.2812, 0.5119, 0.2856], ["O", 0.6875, 0.9683, 0.8036], ["N", 0.2538, 0.0977, 0.2641], ["Y", 0.804, 0.2892, 0.4598], ["N", 0.4285, 0.3232, 0.567], ["N", 0.1818, 0.2074, 0.7476], ["O", 0.1091, 0.4523, 0.1711], ["O", 0.2754, 0.3376, 0.3287], ["Hf", 0.816, 0.9404, 0.9281], ["O", 0.651, 0.4065, 0.3945], ["O", 0.2464, 0.8516, 0.4156], ["O", 0.0396, 0.3224, 0.9175], ["O", 0.4797, 0.7902, 0.8367], ["Y", 0.1448, 0.0784, 0.098], ["O", 0.7679, 0.8166, 0.0373], ["O", 0.5909, 0.7831, 0.6314], ["Y", 0.5445, 0.3697, 0.7342], ["O", 0.5652, 0.9753, 0.3701], ["O", 0.6153, 0.7016, 0.3953], ["O", 0.908, 0.3867, 0.3118], ["O", 0.5556, 0.9389, 0.1104], ["O", 0.7739, 0.0711, 0.0951]]}, "structure_after_r2scan": {"lattice_angstrom": [[11.055, 0.12, -0.169], [0.12, 11.892, 0.089], [-0.169, 0.089, 11.214]], "sites_fractional": [["O", 0.4298, 0.786, 0.2731], ["Hf", 0.272, 0.0524, 0.7089], ["Hf", 0.4375, 0.185, 0.9158], ["O", 0.9168, 0.5184, 0.7046], ["Hf", 0.726, 0.9923, 0.4529], ["N", 0.1808, 0.436, 0.7062], ["O", 0.0909, 0.9286, 0.5127], ["Hf", 0.6047, 0.0643, 0.2024], ["O", 0.1295, 0.5128, 0.3889], ["O", 0.0607, 0.7052, 0.1905], ["Y", 0.9071, 0.8274, 0.1713], ["N", 0.613, 0.5639, 0.6108], ["O", 0.887, 0.6176, 0.4643], ["O", 0.2276, 0.8973, 0.0452], ["Y", 0.2446, 0.7922, 0.2322], ["Hf", 0.1187, 0.5912, 0.0593], ["O", 0.5479, 0.6348, 0.0805], ["O", 0.4558, 0.5632, 0.8465], ["Hf", 0.2193, 0.8167, 0.5948], ["O", 0.005, 0.3468, 0.533], ["N", 0.4289, 0.4098, 0.1785], ["Hf", 0.0905, 0.8658, 0.9022], ["N", 0.2669, 0.21, 0.0318], ["Y", 0.9498, 0.3449, 0.7249], ["N", 0.7408, 0.1495, 0.3189], ["O", 0.4072, 0.5556, 0.4094], ["O", 0.1282, 0.6994, 0.9078], ["O", 0.1091, 0.694, 0.6602], ["O", 0.985, 0.9542, 0.0205], ["O", 0.04, 0.9735, 0.2568], ["Y", 0.7355, 0.5832, 0.033], ["Y", 0.9458, 0.935, 0.6419], ["Y", 0.2562, 0.5959, 0.7764], ["N", 0.9404, 0.5615, 0.0081], ["O", 0.9844, 0.1919, 0.1326], ["O", 0.7951, 0.6701, 0.2048], ["O", 0.9954, 0.1629, 0.3765], ["Y", 0.6108, 0.7728, 0.206], ["O", 0.5903, 0.0555, 0.5833], ["Hf", 0.4138, 0.5253, 0.0419], ["Y", 0.6253, 0.3363, 0.2204], ["O", 0.4139, 0.3608, 0.909], ["N", 0.5934, 0.2162, 0.8231], ["N", 0.4121, 0.0245, 0.8338], ["Y", 0.4159, 0.8945, 0.9777], ["Hf", 0.5225, 0.9312, 0.7071], ["N", 0.3623, 0.9446, 0.5922], ["Y", 0.9411, 0.5698, 0.2863], ["Y", 0.4255, 0.081, 0.4449], ["Hf", 0.2157, 0.3333, 0.8969], ["O", 0.2372, 0.4995, 0.9522], ["Y", 0.0767, 0.3299, 0.3436], ["Y", 0.0502, 0.5419, 0.564], ["O", 0.3593, 0.703, 0.6509], ["Hf", 0.736, 0.6874, 0.5277], ["O", 0.8042, 0.8481, 0.5339], ["O", 0.797, 0.9302, 0.2911], ["Y", 0.9213, 0.6513, 0.829], ["Y", 0.4471, 0.7369, 0.4618], ["O", 0.5003, 0.1896, 0.3066], ["N", 0.9216, 0.8458, 0.8207], ["N", 0.8349, 0.0831, 0.5674], ["N", 0.7342, 0.3872, 0.0522], ["Y", 0.7198, 0.2122, 0.9787], ["Hf", 0.8859, 0.0874, 0.2329], ["O", 0.2337, 0.1505, 0.5352], ["O", 0.7171, 0.6382, 0.8414], ["Hf", 0.5594, 0.6685, 0.7539], ["O", 0.8391, 0.1207, 0.8472], ["Hf", 0.7187, 0.1354, 0.7061], ["Hf", 0.1303, 0.0523, 0.3988], ["Y", 0.9442, 0.3724, 0.0728], ["Hf", 0.3595, 0.2384, 0.1948], ["Hf", 0.2695, 0.3116, 0.6186], ["Hf", 0.5338, 0.4594, 0.4947], ["N", 0.2932, 0.6152, 0.1495], ["N", 0.5347, 0.1854, 0.0808], ["N", 0.1508, 0.9356, 0.7523], ["O", 0.767, 0.2965, 0.6559], ["Hf", 0.2902, 0.4955, 0.2857], ["O", 0.6826, 0.9724, 0.7914], ["N", 0.2642, 0.0872, 0.2799], ["Y", 0.8232, 0.2675, 0.4623], ["N", 0.4433, 0.357, 0.6035], ["N", 0.276, 0.2198, 0.7701], ["O", 0.1091, 0.4488, 0.169], ["O", 0.2731, 0.3263, 0.3306], ["Hf", 0.813, 0.9457, 0.9227], ["O", 0.6614, 0.3833, 0.4048], ["O", 0.2464, 0.7717, 0.4279], ["O", 0.0345, 0.3239, 0.9038], ["O", 0.4983, 0.8075, 0.8367], ["Y", 0.1441, 0.071, 0.1028], ["O", 0.7646, 0.8246, 0.0332], ["O", 0.5904, 0.791, 0.6182], ["Y", 0.5512, 0.393, 0.7721], ["O", 0.5617, 0.9731, 0.3599], ["O", 0.6338, 0.7017, 0.3909], ["O", 0.8972, 0.3909, 0.2832], ["O", 0.5457, 0.931, 0.1107], ["O", 0.7642, 0.0597, 0.0899]]}, "run_times": ["r²SCAN and HSE06 on the channel's crystal in our DFT code (4 atoms): 11 s on 16 vCPUs (Intel Xeon).", "melt, quench and vibrations of the glass with PET-MAD, 6 runs (101 atoms): 1,711 to 2,421 s each on 4 vCPUs (AMD EPYC).", "r²SCAN relaxation of the glass in our DFT code, 6 runs (101 atoms): 161 to 929 s each on 16 vCPUs (AMD EPYC, Intel Xeon).", "levels of the glass in our DFT code, once with HSE06 and twice with dielectric-dependent PBE0, 6 runs (101 atoms): 604 to 1,437 s each on 16 vCPUs (AMD EPYC, Intel Xeon).", "melt and quench of the insulator on the channel with PET-MAD, 10 runs (282 atoms): 1,095 to 2,235 s each on 16 vCPUs (AMD EPYC, Intel Xeon).", "r²SCAN relaxation of the stack in our DFT code, 10 runs (372 atoms): 443 to 841 s each on 16 vCPUs (AMD EPYC, Intel Xeon)."]}